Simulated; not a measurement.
{"formula": "BiZr4Te3", "space_group": "Pmmn", "property": "Bader charges", "method": {"name": "r²SCAN+rVV10, with Bader's analysis of the density", "program": "our DFT code", "known_error": "In our tests on over 100 crystals, our DFT code's and VASP's mean charges of an element differed by 0.01 e in the median, and by about 0.3 e at most, in perchlorates, where our DFT code's match a calculation with all the electrons."}, "notes": ["A Bader charge is not an oxidation state: in a salt it's usually smaller, and in an alloy it also counts how the atoms share the space.", "Our own script averages the atoms' charges, and gives any maximum of the density on a bond between two like atoms of a non-metal or metalloid to those atoms.", "Electrons between the atoms, as in an electride, count as an atom's unless the density has a maximum there.", "The values leave out spin–orbit coupling."], "values": {"mean_charges_e": {"Bi": -0.98, "Zr": 1.07, "Te": -1.1}, "mean_basin_volumes_Å3": {"Bi": 34.1, "Zr": 17.9, "Te": 33.3}}, "structure": {"origin_choice": 2, "cell": {"a": 5.364, "b": 10.728, "c": 7.151}, "sites": [["Bi", "2a", 0.25, 0.25, 0.1851], ["Zr", "2a", 0.25, 0.25, 0.6286], ["Zr", "2b", 0.25, 0.75, 0.6242], ["Zr", "4e", 0.25, 0.5006, 0.3719], ["Te", "2b", 0.25, 0.75, 0.1997], ["Te", "4e", 0.25, 0.5006, 0.7965]], "relaxed_in": "r²SCAN+rVV10", "starting_structure": "a calculated one from the Alexandria database"}, "ground_state": {"method": "r²SCAN+rVV10", "program": "our DFT code", "energy_above_hull_meV_per_atom": 31, "magnetic_order": "none"}, "run_times": {"this_property": ["Our DFT code, r²SCAN+rVV10 single point with Bader charges (16 atoms, 240 k-points): 26 s on 16 vCPUs (Intel Xeon)."]}}